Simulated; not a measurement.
{"formula": "Ag2ZnZr2F14", "space_group": "C2/m", "property": "lattice thermal conductivity", "of": {"temperature_K": 300}, "method": {"name": "the phonons' Boltzmann equation by relaxation times, with three-phonon and isotope scattering but none by spins, and wave-like tunnelling between branches, on forces from r²SCAN", "program": "The DFT code and phono3py 4.13, with our own scripts for the force constants", "known_error": "In our tests near 300 K, some in PBEsol, crystals that were too anharmonic for this method or had imaginary modes came out at 0.3 to 4 times the measured value."}, "notes": ["The crystal is taken as perfectly ordered, and any mixing of its elements on one kind of site, as in a solid solution, would usually lower the conductivity, and greatly if their masses differ widely.", "An element's sites are numbered in the order in which the structure lists them.", "Wavevectors q are in the reciprocal axes of the conventional cell.", "The remaining notes are on the crystal's structure and ground state.", "r²SCAN can choose the wrong magnetic order, or give one to a crystal that really has none."], "caution": "Some of these results are doubtful; see the notes after them.", "structure": {"cell": {"a": 9.021, "b": 6.643, "c": 9.157, "beta": 91}, "sites": [["Ag", "4i", 0.1915, 0, 0.3881], ["Zn", "2a", 0, 0, 0], ["Zr", "4i", 0.392, 0, 0.7946], ["F", "2b", 0, 0.5, 0], ["F", "2c", 0, 0, 0.5], ["F", "4i", 0.1926, 0, 0.8866], ["F", "4i", 0.4011, 0, 0.2871], ["F", "8j", 0.0847, 0.202, 0.1428], ["F", "8j", 0.1835, 0.32, 0.3796]], "relaxed_in": "r²SCAN", "starting_structure": "a calculated one from the Materials Project"}, "values": {"conductivity_W_per_m_K": null}, "ground_state": {"method": "r²SCAN", "program": "dft", "energy_above_hull_meV_per_atom": 7, "magnetic_order": "antiferromagnetic"}, "notes_on_the_results": {"notes": ["The conductivity isn't settled, since the fitted force constants give imaginary phonons, among them one of 13i cm⁻¹ at q = (1/2, 1/2, 1/2) (in the Brillouin zone of C2/m), with 97% of its kinetic energy on F (23% on F4 and 20% on F3), so the crystal may be unstable at 0 K in this method, though the error from the fit or the k-points can be as large in a soft mode.", "With the imaginary modes simply left out, phono3py gives 1.3 W/(m K) at 300 K, as a mean over directions, with principal values from 0.77 to 1.6. That is by relaxation times and tunnelling, and without four-phonon scattering. It may be far off, and counts as no value. In our test in DFT, five real crystals with modes of up to 110i cm⁻¹ came out at 0.3 to 1.9 times their measured conductivities.", "The forces are those of the antiferromagnetic state that was calculated, at 0 K. Its spins then have less symmetry than the crystal, so the fit averages the force constants over their domains, and misses the harmonic forces by 0.6%. Heat that the spins carry is left out, and so is their scattering of phonons. That scattering would lower the lattice's part, above all where the spins are disordered. In our test at 300 K, MnF₂, MnO and MnTe, and NiO and Fe₂O₃ with a U, came out at 0.7 to 1.4 times their measured conductivities, but Cr₂O₃ at 3.4 times.", "Its harmonic spectrum, by frozen waves, leaves it unsettled whether any mode is imaginary. The lowest came out at 14i cm⁻¹ at q = (1/2, 1/2, 1/2).", "The remaining notes are on the crystal's structure and ground state.", "Without a U, the gap in r²SCAN of a compound with moments on an open d shell can be several times too narrow."]}, "run_times": {"this_property": ["Drawing of randomly displaced supercells: 2 s on 4 vCPUs (AMD EPYC).", "r²SCAN single point, 42 runs (spin-polarised): from 36 s (114 atoms, 2×2×2 k-mesh) to 3.8 min (190 atoms, 9 k-points) on 16 vCPUs, summing to 58 min.", "PBEsol+U single point, 3 runs (38 atoms, spin-polarised): from 11 s (16 k-points) to 38 s (72 k-points) on 16 vCPUs (AMD EPYC), summing to 61 s.", "PBEsol+U search for the lowest filling of the orbitals (38 atoms, 6 k-points, spin-polarised, light settings): 34 s on 4 vCPUs (AMD EPYC).", "PBEsol+U relaxation (38 atoms, 16 k-points, spin-polarised, 5 steps): 22 s on 16 vCPUs (AMD EPYC).", "PBEsol+U single point with band energies, 3 runs (38 atoms, 72 k-points, spin-polarised): from 51 s (bands at 30 k-points) to 85 s (bands at 104 k-points) on 16 vCPUs (AMD EPYC), summing to 3.1 min.", "PBEsol+U DFPT permittivity and Born charges with their ground state (38 atoms, 36 k-points, further k-points of its own for the field's response, spin-polarised): 2.1 min on 16 vCPUs (AMD EPYC).", "phono3py, harmonic phonons, after a fit of force constants to given forces (19 atoms, 350 q-points): 99 s on 16 vCPUs (Intel Xeon).", "phono3py, phonon Boltzmann transport by relaxation times with three-phonon scattering, after a fit of force constants to given forces (19 atoms, 350 q-points): 4.0 min on 16 vCPUs (Intel Xeon).", "Together these used 19 vCPU-hours."]}}